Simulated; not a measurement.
{"formula": "Ti7VN8", "space_group": "Fm-3m", "property": "plasma frequency and Fermi velocity", "method": {"name": "r²SCAN", "program": "The DFT code and BoltzTraP2 26.3.1", "known_error": "In our tests on 28 metals, its plasma frequencies missed the measured ones by 13% in the median and were mostly too high, most of all in the magnets Fe and FeSn, at 1.7 and 2.6 times the measured."}, "notes": ["BoltzTraP2 interpolated the bands from 816 irreducible k-points. The sums over the Fermi surface are at 300 K, without spin–orbit coupling. The plasma frequency is Drude's, unscreened. All electrons are taken to have one mean free path λ, which isn't calculated. Correlations that make electrons heavier are left out.", "These are the figures of the magnetic order that is given, and can change much with that order.", "The remaining notes are on the crystal's structure and ground state.", "r²SCAN can give a metal moments that are too large, or that the real one lacks, and can choose the wrong order."], "structure": {"cell": {"a": 8.452}, "sites": [["Ti", "4a", 0, 0, 0], ["Ti", "24d", 0, 0.25, 0.25], ["V", "4b", 0.5, 0.5, 0.5], ["N", "8c", 0.25, 0.25, 0.25], ["N", "24e", 0.249, 0, 0]], "relaxed_in": "r²SCAN", "starting_structure": "an ordered model of a disordered alloy, made by putting other elements into a structure from the Materials Project or the Crystallography Open Database and relaxing it with the learned potential PET-OMat"}, "values": {"plasma_frequency_eV": 4.9, "rms_fermi_velocity_1e5_m_per_s": 5.01, "resistivity_times_mean_free_path_1e-16_ohm_m2": 10.9, "spin_polarisation_of_current_percent": -50}, "ground_state": {"method": "r²SCAN", "program": "dft", "energy_above_hull_meV_per_atom": 5, "magnetic_order": "ferrimagnetic"}, "notes_on_the_results": {"notes": ["The mean plasma frequency is 2.45 eV for the majority spin and 4.24 eV for the minority spin, which add in squares. In these sums the two spins have 0.15 and 0.20 states per eV and atom, with root-mean-square velocities of 3.86 and 5.70 × 10⁵ m/s. With one relaxation time, the current's spin polarisation is 50%, in favour of the minority spin."]}, "run_times": {"this_property": ["r²SCAN single point with band energies, 10 runs (16 atoms, 11×11×11 k-mesh, spin-polarised): from 11 s (bands at 29 k-points) to 26 s (bands at 320 k-points) on 16 vCPUs, summing to 3.4 min.", "BoltzTraP2, band interpolation and Boltzmann transport, 5 runs (16 atoms): from 10 s (15 bands, 29 irreducible k-points) to 28 s (16 bands, 816 irreducible k-points) on 4 vCPUs (Intel Xeon), summing to 73 s.", "Together these used 60 vCPU-minutes."]}}